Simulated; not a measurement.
{"formula": "NiCuZn6", "space_group": "I4/mmm", "property": "Bader charges", "method": {"name": "r²SCAN, with Bader's analysis of the density", "program": "our DFT code", "known_error": "In our tests on over 100 crystals, our DFT code's and VASP's mean charges of an element differed by 0.01 e in the median, and by about 0.3 e at most, in perchlorates, where our DFT code's match a calculation with all the electrons."}, "notes": ["Sites are numbered by element in the order of the structure's list, and are given only where an element's atoms differ by 0.05 e or more.", "A Bader charge is not an oxidation state: in a salt it's usually smaller, and in an alloy it also counts how the atoms share the space.", "Our own script averages the atoms' charges, and gives any maximum of the density on a bond between two like atoms of a non-metal or metalloid to those atoms.", "Electrons between the atoms, as in an electride, count as an atom's unless the density has a maximum there."], "structure": {"cell": {"a": 4.16, "c": 12.006}, "sites": [["Ni", "2a", 0, 0, 0], ["Cu", "2b", 0, 0, 0.5], ["Zn", "4e", 0, 0, 0.2448], ["Zn", "8g", 0, 0.5, 0.1153]], "relaxed_in": "r²SCAN", "starting_structure": "a calculated one from the Alexandria database"}, "values": {"mean_charges_e": {"Ni": -0.31, "Cu": -0.14, "Zn": 0.08}, "charges_of_unlike_sites_e": {"Zn1": 0.0, "Zn2": 0.11}, "mean_basin_volumes_Å3": {"Ni": 12.7, "Cu": 12.4, "Zn": 13.1}}, "ground_state": {"method": "r²SCAN", "program": "our DFT code", "energy_above_hull_meV_per_atom": 69, "magnetic_order": "none"}, "run_times": {"this_property": ["Our DFT code, r²SCAN single point with Bader charges (8 atoms, 800 k-points): 25 s on 4 vCPUs (AMD EPYC)."]}}